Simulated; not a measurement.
{"formula": "Na5NiO2(CO3)", "space_group": "Pmm2", "property": "band gap", "method": {"name": "HSE06, without phonons or spin–orbit coupling", "program": "dft", "known_error": "In our tests on 44 magnetic insulators of 3d metals, HSE06 missed the measured gap, mostly an edge of absorption, by 0.7 eV on average, and was usually too wide."}, "notes": ["Whether the gap is direct is judged in the zone of the magnetic cell, which is twice as large as the crystal's primitive cell and folds its bands.", "Excitations within a partly filled d shell can absorb light far below this gap.", "The remaining notes are on the crystal's structure and ground state.", "r²SCAN+U can choose the wrong magnetic order, or give one to a crystal that really has none."], "caution": "The crystal's structure or ground state is in some doubt; see the notes after the results.", "structure": {"cell": {"a": 4.409, "b": 8.365, "c": 4.799}, "sites": [["Na", "1a", 0, 0, 0], ["Na", "2g", 0, 0.2795, 0.4579], ["Na", "2h", 0.5, 0.2538, 0.9654], ["Ni", "1b", 0, 0.5, 0.9557], ["C", "1c", 0.5, 0, 0.5344], ["O", "1c", 0.5, 0, 0.8028], ["O", "2g", 0, 0.288, 0.9553], ["O", "2h", 0.5, 0.1348, 0.4029]], "relaxed_in": "r²SCAN+U (U = 2.4 eV on Ni)", "starting_structure": "a calculated one from the Materials Project"}, "values": {"band_gap_eV": 2.86, "gap_type": "indirect, but nearly direct", "least_direct_gap_eV": 2.89, "sizes_of_the_largest_moments_within_atomic_spheres_μB": {"Ni": 0.93}}, "ground_state": {"method": "r²SCAN+U", "program": "dft", "energy_above_hull_meV_per_atom": 53, "band_gap_eV": 1.85, "magnetic_order": "antiferromagnetic"}, "notes_on_the_results": {"notes": ["The remaining notes are on the crystal's structure and ground state.", "The lowest calculated mixture of competing phases rests on the fitted energy of Ni, with which that metal's compounds are usually off by 0.1 eV for each of its atoms, and seldom by over 0.3. Alloys and other metal-rich compounds of Ni are left out in r²SCAN+U, and one of them might lower the mixture."]}, "run_times": {"this_property": ["HSE06 single point with band energies (24 atoms, 32 k-points, bands at 1 k-point, spin-polarised): 60 s on 16 vCPUs (Intel Xeon)."]}}